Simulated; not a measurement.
{"fragment": "CH3C(N)NCCH2", "formula": "C4H5N2", "face": "Cu(111)", "about": "Part of a network of reactions for the thermal atomic layer deposition of Cu on itself. The slab was cut from the crystal at rev-vdW-DF2's lattice (a = 3.608 Å), and is 6.2 Å thick, with its lowest 50% of atoms held. In rev-vdW-DF2's tests of this slab with Cl, CO and an adatom, a finer k-mesh than the energies' moved an energy of adsorption by up to 0.02 eV (1.4%), a wider cell (where the site was the same) by 0.03 eV (2.2%), and more held layers by 0.04 eV (3.0%), where the percentages are of those energies' mean size.", "method": "Plane-wave PAW DFT. rev-vdW-DF2 made the structures and vibrations, from starts that learned potentials proposed, and r²SCAN+rVV10, optB88-vdW and RPBE are single points on those structures. optB88-vdW is close kin to rev-vdW-DF2, so their agreement shows little, and RPBE has no dispersion, so it binds large fragments too weakly. A star marks what is adsorbed. Each fragment is alone in its cell on a clean face, where a film that grows is crowded and rough. Energies are electronic, with no zero-point energy unless they say so. The slab is Cu64, with its lowest 32 atoms held, in a cell of 0.90 nm² by 25 Å, with a dipole correction. Its k-mesh is 2×2 shifted for structures and 4×4 shifted for energies, which are extrapolated from a Gaussian smearing of 0.2 eV. Each energy had a search for lower electronic states. rev-vdW-DF2's also tested for a magnet, and the other methods have spin only where it found one. Free molecules and solids were relaxed in rev-vdW-DF2 too, in cells and meshes of their own, and each method has one cutoff for them and the slab. Atoms count as bonded within 1.22 times the sum of their covalent radii plus 0.1 Å, and hollows of different stacking aren't told apart. Wavenumbers are with the slab held still, so by the reduced mass the stretch of a bond to one of its atoms is too low, by up to about half where that atom is much the lighter.", "search": "The learned potential PET-MAD relaxed 112 starts, which were made by docking it at random sites. It then tried 96 changes to the lowest. Another learned potential relaxed 144 more starts. DFT relaxed 5 of the proposed structures.", "known_errors": ["Against 9 binding energies of H, O and small molecules on Ru, Rh and Ir, derived from measurements, the mean absolute error was 0.33 eV (29% of the mean size) in rev-vdW-DF2, 0.49 (43%) in r²SCAN+rVV10, 0.33 (29%) in optB88-vdW and 0.29 (25%) in RPBE. In rev-vdW-DF2, all of them were too strong. RPBE's error is mostly that of NH₃ and two alkanes, which it binds too weakly or not at all. In rev-vdW-DF2, 7 differences between them of over 0.2 eV (0.61 on average) were 25% off, and 100% had the right sign. So rev-vdW-DF2 missed our pass mark (0.2 eV and 25%, with differences under 50% off and 85% right in sign). Trends between faces are barely tested. No measured case had a halogen, a precursor or a large ligand, or was on Mo or a compound.", "A random 75 early fragments were searched again, about three times as hard and from another seed. In rev-vdW-DF2 that found a state over 0.1 eV lower (3% of a mean formation energy) in 6 of them, by at most 0.8 eV. The larger ones among them had had about 50 to 65 starts on PET-MAD, where later ones have 112."], "first_starts_that_became_something_else_on_PET-MAD": {"CH3CN* + CH2CN*": 3, "cyclo[C(CH3)NCCH2N]*": 2, "[CH2][C]12[N][C]1([CH3])[N]2*": 1}, "formation_energy_eV": {"reaction": "4 CH4(g) + 2 NH3(g) → CH3C(N)NCCH2* + 8.5 H2(g)", "rev-vdW-DF2": 6.33, "r²SCAN+rVV10": 6.75, "optB88-vdW": 6.2, "RPBE": 8.25, "range": "2.05 eV, 30% of their mean size (0.55 eV without RPBE)", "signs": "agree"}, "in_rev-vdW-DF2": {"bonded": "C to 1 Cu (×2); N to 3 Cu", "bonds_to_the_slab_Å": {"C1–Cu(s)": [2.12], "C4–Cu(s)": [2.03], "N11–Cu(s)": [1.92, 1.94, 1.98]}, "own_bonds_Å": {"C1–C4": 1.42, "C4–N5": 1.31, "N5–C6": 1.33, "C6–C7": 1.5, "C6–N11": 1.34}, "bader_charge_e": -0.96, "bader_charges_e": {"C1": -0.15, "C4": 0.37, "N5": -1.2, "C6": 1.04, "C7": 0.03, "N11": -1.18}, "work_function_eV": {"clean": 5.02, "with_it": 4.69}, "d_band_centre_of_the_bonded_atoms_when_clean_eV": -2.44, "largest_move_of_a_slab_atom_Å": 0.19, "wavenumbers_cm-1": "59 88 107 131 179 222 273 297 324 392 449 501 556 627 650 824 859 983 1004 1016 1073 1287 1307 1348 1402 1421 1429 1455 2930 2944 2996 3019 3055", "poses_and_their_eV_above_it_on_the_structures_mesh": [["C to 1 Cu (×2); N to 3 Cu", 0.0], ["C to 1 Cu (×2); N to 3 Cu", 0.08], ["C to 1 Cu; N to 3 Cu", 0.14]], "structure_Å": "C1 0.00 0.00 2.15; H2 0.13 1.09 2.04; H3 -0.70 -0.28 2.94; C4 1.15 -0.82 1.95; N5 1.46 -1.81 2.75; C6 2.02 -2.98 2.45; C7 2.65 -3.78 3.56; H8 3.65 -4.11 3.24; H9 2.72 -3.18 4.47; H10 2.06 -4.68 3.76; N11 1.99 -3.47 1.20; Cu(s) -0.56 -0.53 0.17; Cu(s) 2.07 -0.50 0.17; Cu(s) 0.71 -2.74 -0.04; Cu(s) 2.05 -5.06 0.13; Cu(s) 3.38 -2.73 0.00"}, "run_times": ["a search for a fragment's poses with the learned potential PET-MAD (75 atoms): 656 s on 16 vCPUs (AMD EPYC).", "relaxations with a learned potential, and not DFT (75 atoms): 22 s on one shared H100.", "rev-vdW-DF2 relaxation of a slab, 6 runs (64 to 75 atoms): 33 to 494 s each on 16 vCPUs (AMD EPYC, Intel Xeon).", "rev-vdW-DF2 single point on a slab, with a search for lower electronic states, 3 runs (64 to 75 atoms): 22 to 564 s each on 16 vCPUs (AMD EPYC).", "r²SCAN+rVV10 single point on a slab, with a search for lower electronic states, 2 runs (64 to 75 atoms): 210 to 222 s each on 16 vCPUs (AMD EPYC).", "optB88-vdW single point on a slab, with a search for lower electronic states, 2 runs (64 to 75 atoms): 73 to 268 s each on 16 vCPUs (Intel Xeon).", "RPBE single point on a slab, with a search for lower electronic states, 2 runs (64 to 75 atoms): 50 s each on 16 vCPUs (AMD EPYC).", "rev-vdW-DF2 force constants of an adsorbate by finite differences in the DFT code, 2 runs (75 atoms): 622 to 705 s each on 16 vCPUs (AMD EPYC, Intel Xeon)."]}